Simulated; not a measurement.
{"formula": "Zn2P2Se6", "space_group": "C2/m", "property": "band gap under pressure", "method": {"name": "r²SCAN+rVV10, from cells of slightly less and more volume with the shape and atoms relaxed, at 0 K", "program": "dft", "known_error": "In our tests of r²SCAN on nine mostly stiff crystals without moments, the gap's dE/d ln V was on average 1.0 eV from the measured one and its dE/dP 7 meV per GPa, though a soft crystal's error per GPa can be many times that."}, "notes": ["Its molecules, chains or layers are only weakly bound to one another, so the modulus, and any slope per GPa, is rough.", "The remaining notes are on the crystal's structure and ground state.", "The gap in r²SCAN+rVV10 is typically 20 to 30% too narrow, by our tests."], "caution": "Some of these results are doubtful; see the notes after them.", "structure": {"cell": {"a": 6.274, "b": 10.868, "c": 7.045, "beta": 106.91}, "sites": [["Zn", "4g", 0, 0.1673, 0], ["P", "4i", 0.4461, 0, 0.8353], ["Se", "4i", 0.2428, 0, 0.2477], ["Se", "8j", 0.25, 0.3311, 0.2487]], "relaxed_in": "r²SCAN+rVV10", "starting_structure": "a calculated one, made by putting other elements into a structure from the Materials Project or the Crystallography Open Database and relaxing it with the learned potential PET-OMat"}, "values": {"gap_slope_with_pressure_meV_per_GPa": 45.8, "gap_slope_with_log_volume_eV": -1.19, "least_direct_gap_slope_with_log_volume_eV": 0.78, "hydrostatic_bulk_modulus_GPa": 25.9}, "ground_state": {"method": "r²SCAN+rVV10", "program": "dft", "energy_above_hull_meV_per_atom": 0, "band_gap_eV": 1.63, "magnetic_order": "none"}, "notes_on_the_results": {"notes": ["With 2% less and more volume (steps of 0.02 in ln V), and the shape and atoms relaxed, the pressure changes by +0.58 and −0.46 GPa, which is a bulk modulus of 25.9 GPa. Each 1% of volume changes a by 0.14%, b by 0.14% and c by 0.66%, and the angles too.", "The r²SCAN+rVV10 gap changes by +24 meV when squeezed and by −23 meV when stretched, so dE/d ln V is −1.19 eV and dE/dP is 45.8 meV per GPa.", "The least direct gap changes by −16 meV when squeezed and by +16 meV when stretched, so its dE/d ln V is 0.78 eV and its dE/dP is −30.2 meV per GPa.", "A slope of under 1 eV in the volume is within the method's error, so even its sign is unsure."]}, "run_times": {"this_property": ["r²SCAN+rVV10 relaxation in a fixed cell, 7 runs (10 atoms, 180 k-points): from 14 s (3 steps) to 23 s (6 steps) on 16 vCPUs (AMD EPYC), summing to 2.1 min.", "r²SCAN+rVV10 single point with band energies, 3 runs (10 atoms, 45 k-points, bands at 61 k-points): 7 to 8 s each on 16 vCPUs (AMD EPYC), summing to 22 s.", "Together these used 39 vCPU-minutes."]}}